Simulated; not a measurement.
{"formula": "Cs2ZnPdCl6", "space_group": "I4/mmm", "property": "relaxed structure and formation energy", "method": {"name": "r²SCAN+rVV10", "program": "dft"}, "notes": ["A learned potential took the relaxation's first steps, and DFT finished it. No distortion of lower symmetry was looked for, except any that an order of spins or orbitals brings, so the crystal may be unstable against one.", "The hull is built from a list of measured and predicted phases of these elements, in the same method. Most of those were relaxed by a learned potential and then loosely by DFT, which in a few left the potential's cell as it was.", "In our tests the cohesive energies of 22 transition metals missed by 0.4 eV per atom on average, and a compound carries its elements' errors in proportion.", "A label such as Cl1 counts that element's sites, in the structure's order.", "Our list of phases has no other structure of this formula, so none was compared.", "In our tests on compounds of Rh, Ir, Pd, Pt or Au with oxygen or a halogen, the gap in r²SCAN+rVV10 was typically 30 to 50% narrower than HSE06's, which may itself be too wide."], "structure": {"cell": {"a": 7.127, "c": 10.595}, "sites": [["Cs", "4d", 0, 0.5, 0.25], ["Zn", "2a", 0, 0, 0], ["Pd", "2b", 0, 0, 0.5], ["Cl", "4e", 0, 0, 0.2057], ["Cl", "8h", 0.2691, 0.2691, 0]], "relaxed_in": "r²SCAN+rVV10", "before_relaxation": {"source": "a calculated one from the Open Quantum Materials Database", "space_group": "I4/mmm", "cell": {"a": 7.353, "c": 10.79}, "sites": [["Cs", "4d", 0, 0.5, 0.25], ["Zn", "2a", 0, 0, 0], ["Pd", "2b", 0, 0, 0.5], ["Cl", "4e", 0, 0, 0.201], ["Cl", "8h", 0.2743, 0.2743, 0]]}}, "values": {"formation_energy_eV_per_atom": -1.615, "energy_above_hull_meV_per_atom": 39, "cohesive_energy_eV_per_atom": 3.17, "band_gap_eV": 1.21, "gap_is_direct": false, "least_direct_gap_eV": 1.42, "density_g_per_cm3": 4.01, "volume_Å3_per_atom": 26.91, "magnetic_order": "none", "dimensions_of_bonding": 3, "is_polar": false, "nearest_neighbours_Å": {"Zn–Cl": 2.18, "Pd–Cl": 2.33, "Cs–Cl": 3.59}, "neighbours": {"Cs": "12 Cl (4 at 3.59 and 8 at 3.66 Å) [CsCl₁₂ cuboctahedron]", "Zn": "6 Cl (2 at 2.18 and 4 at 2.71 Å, the nearest two 180° apart) [ZnCl₆ octahedron, uneven bonds]", "Pd": "6 Cl (4 at 2.33 and 2 at 3.12 Å) [PdCl₄ square]", "Cl1": "1 Zn at 2.18 Å, 1 Pd at 3.12 Å (Zn–Cl–Pd 180°) and 4 Cs at 3.59 Å", "Cl2": "1 Pd at 2.33 Å, 1 Zn at 2.71 Å (Pd–Cl–Zn 180°) and 4 Cs at 3.66 Å"}, "lowest_mixture_of_other_formulas": [{"formula": "CsPdCl3", "space_group": "Pm-3m", "share_of_atoms": 0.5, "formation_energy_eV_per_atom": -1.44, "structure_is_from": "the Materials Project"}, {"formula": "CsZnCl3", "space_group": "Pnma", "share_of_atoms": 0.5, "formation_energy_eV_per_atom": -1.867, "structure_is_from": "our own calculations"}], "energy_above_that_mixture_meV_per_atom": 39}, "notes_on_the_results": {"notes": ["Through its 6 Cl, Zn shares corners with 6 Pd. Through its 6 Cl, Pd shares corners with 6 Zn. That count leaves out Cs.", "The formation energy is relative to bcc Cs, hcp Zn, fcc Pd (ferromagnetic in r²SCAN+rVV10, unlike the real metal; the moments lower that metal by about 10 meV per Pd atom) and Cl₂ molecules.", "No moments survive from a start with parallel spins.", "The band gap is indirect, from Γ to the zone-boundary point k = (0.5, 0.5, 0.5). The least direct gap lies at the zone-boundary point k = (0.5, 0.5, 0.5). Here k is in the reciprocal axes of the conventional cell."], "on_the_method": {"known_error": "On compounds with a large volume per atom in our tests, it missed measured formation enthalpies by 0.06 eV per atom and volumes by 1.7% on average. Its competing phases and elements may have used any of our builds. Put on one zero, their energies agreed within 0.13 meV per atom in nine of ten, but about one magnetic run in fifty ended in another state."}}, "run_times": {"relaxation_and_ground_state": ["The learned potential PET-MAD, first guess at the structure, which DFT may not use (10 atoms): 17 s on 4 vCPUs (AMD EPYC).", "r²SCAN+rVV10 single point, 2 runs (10 atoms): 14 s (75 k-points, spin-polarised) and 17 s (144 k-points) on 4 vCPUs (Intel Xeon).", "r²SCAN+rVV10 relaxation (10 atoms, 75 k-points, 5 steps): 20 s on 4 vCPUs (Intel Xeon).", "r²SCAN+rVV10 single point with band energies, 2 runs (10 atoms, 75 k-points): 16 s (bands at 20 k-points) and 21 s (bands at 42 k-points) on 4 vCPUs (Intel Xeon).", "Together these used 7.0 vCPU-minutes."]}}